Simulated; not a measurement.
{"formula": "BaMgInSn2", "space_group": "I-4m2", "property": "orbital make-up of the electronic states", "method": {"name": "r²SCAN, with Löwdin's projections of the states", "program": "our DFT code", "known_error": "In our tests on 61 crystals, our DFT code and VASP agreed within 0.05 eV on a centre and 1 point on a share nine times in ten, but another choice of orbitals often changes a share by 10 to 60% of itself, and typically moves a centre by 0.1 eV, or by 0.3 for an early metal's d and 0.7 for a metal's p."}, "notes": ["Our DFT code projects the states on free atoms' orbitals, made orthogonal by Löwdin's method, and our own script averages over energy, so counts and shares are approximate.", "A shell's centre is the mean energy of the middle 80% of its filled states, over all its element's atoms, and its marks are the means around their 10% and 90% points. Its count includes its share of the bonds, so a formally empty shell has one too.", "Energies are from the Fermi level, and states are counted down to −17 eV. A shell may have gaps between its marks, so its centre is a mean and needn't be a level. Weight in a distant band can pull a mark far out, and the centre too.", "Densities of states are of both spins, and are converged to about 5%, except beside narrow peaks and in dips. Those at the Fermi level are averaged over about 0.1 eV, so beside a steep edge they take in its tail.", "The rest of the states lies in shells that aren't named, such as most elements' outer s, or in no orbital, as between the atoms. Most metals' empty p shells aren't projected on, so their neighbours' counts and shares take in part of that weight.", "The empty d shell of Ba is projected on for the shares, and not for the counts.", "The d shell of Ba is wide enough to take in part of the neighbours' states, so its weight at the Fermi level can be too high.", "These states are calculated without spin–orbit coupling, which would split Ba 5p, In 5p and Sn 5p.", "The remaining notes are on the crystal's structure and ground state.", "r²SCAN puts grey tin, the reference for Sn, about 0.1 eV per atom too far below white tin, the metal (against the real difference in Mehl et al., arXiv:2010.07168). So a metal's formation energy can be about 0.1 eV too high for each Sn atom, as our fit to measured intermetallics also finds, with a wide scatter. That changes its energy above the hull only where elemental Sn is a competing phase."], "values": {"filled_shells": {"Ba 5p": {"electrons_per_atom": 6.0, "centre_eV": -14.21, "lower_mark_eV": -14.3, "upper_mark_eV": -14.1}, "In 5s": {"electrons_per_atom": 1.2, "centre_eV": -5.99, "lower_mark_eV": -9.0, "upper_mark_eV": -2.3}, "In 5p": {"electrons_per_atom": 2.4, "centre_eV": -3.41, "lower_mark_eV": -8.1, "upper_mark_eV": -0.7}, "Sn 5s": {"electrons_per_atom": 1.6, "centre_eV": -7.25, "lower_mark_eV": -9.0, "upper_mark_eV": -2.3}, "Sn 5p": {"electrons_per_atom": 3.4, "centre_eV": -2.43, "lower_mark_eV": -5.8, "upper_mark_eV": -0.6}}, "states_at_the_fermi_level_per_eV_per_atom": 0.37, "mean_states_per_eV_per_atom_in_ranges_from_the_fermi_level": {"−1.5 to 0 eV": 0.38, "−0.3 to 0 eV": 0.41, "0 to 0.3 eV": 0.34, "0 to 1.5 eV": 0.41}, "shares_at_the_fermi_level_percent": {"Sn 5p": 46, "Ba 5d": 19, "In 5p": 13, "Sn 5s": 8, "In 5s": 6, "the rest": 8}, "states_at_the_fermi_level_per_eV_per_atom_of_its_element": {"Ba 5d": 0.35, "In 5s": 0.11, "In 5p": 0.24, "Sn 5s": 0.075, "Sn 5p": 0.43}}, "structure": {"cell": {"a": 4.786, "c": 13.26}, "sites": [["Ba", "2a", 0, 0, 0], ["Mg", "2c", 0, 0.5, 0.25], ["In", "2d", 0, 0.5, 0.75], ["Sn", "4e", 0, 0, 0.384]], "relaxed_in": "r²SCAN", "starting_structure": "a calculated one from the Alexandria database"}, "ground_state": {"method": "r²SCAN", "program": "our DFT code", "energy_above_hull_meV_per_atom": 21, "magnetic_order": "none"}, "notes_on_the_results": {"notes": ["Within 1.5 eV of the Fermi level the density of states, per eV and atom and averaged over about 0.1 eV, is highest (0.89) at +1.45 eV. Within 1.5 eV of the Fermi level it is lowest (0.18) at +0.45 eV."]}, "run_times": {"this_property": ["Our DFT code, r²SCAN single point with density of states, 2 runs (5 atoms, 8×8×8 k-mesh, 15×15×15 k-mesh for the density of states): 20 to 21 s each on 16 vCPUs (AMD EPYC).", "Of these, the runs added for the analysis of the shells (methods run: r²SCAN) used 5.6 vCPU-minutes.", "Of these, the runs added for the analysis of the Fermi level (methods run: r²SCAN) used 5.3 vCPU-minutes.", "A calculation may also rest on runs that weren't added for it."]}}